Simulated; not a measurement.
{"material": "amorphous SiO₂/largely crystalline HfO₂ with an oxide layer of 75% Mo and 25% Tc", "family": "dipole layers between amorphous silica and largely crystalline hafnia", "design": {"dopant": "Tc", "codopant": "Mo", "share": 75}, "added_cations_1e14_per_cm2": {"Mo": 5.44, "Tc": 1.81}, "method": "Learned potentials made this structure. NEP89 quenched the two films, and PET-MAD relaxed them, and then, with every mass set to 25 u, melted the middle of the stack at 5000 K, held it at 3200 K for 4.5 ps, cooled it to 1400 K in 9 ps and then to 100 K, and relaxed it. r²SCAN at 500 eV (PAW, Γ point, dipole correction) then relaxed it for up to 12 steps, towards 0.12 eV/Å. Atoms tagged 0 stayed where the potentials put them, and those tagged 2 moved as one body. The undoped stacks' and crystalline oxides' values were calculated beforehand in the DFT code, with the same PAW files. A threshold shift is the vacuum step of a blank, which is the same stack with a layer of HfO₂, less this stack's. In trials with Tc alone, no chain of bonds joined the silica to the hafnia in 8 of 11 cells. The shift of such a cell is that of two separate faces with the oxide between them, and not of a bonded gate stack.", "check_against_measurements": "This method missed its check: for six elements, differences between mean shifts were 0.32 V off, where 0.25 was allowed and predicting no change gives 0.44. That supports a large change's direction, and not its size. The other quantities are unchecked. No measured shift was compared for Mo. No measured shift was compared for Tc.", "limits": "There is no silicon channel, gate metal or fixed charge, and the layer was put at the interface by hand. The potentials have no explicit long-range electrostatics. PET-MAD's energies favour large dipoles more than r²SCAN's do, so it probably exaggerates differences between layers. The slab's free faces can set its gap. The melt's height is fixed by an assumed volume for each oxide, which the added thickness mostly repeats.", "note": "This is one small glass. Its step scatters from glass to glass by 0.6 to 1.2 V, depending on the layer, so only the mean of many is a prediction. A state's shares are as the DFT code divides it among the atoms, and another division would give other shares.", "zero_of_the_shifts": "The blank only adds HfO₂ to HfO₂, which should shift nothing, yet its vacuum step lies 0.26 ± 0.05 V from that of the stack with no layer, for an unknown cause. So the zero of these shifts is unsure by about that much, and those from the blank were mostly more negative than the measured ones.", "r2SCAN": {"vacuum_step_hafnia_less_silica_eV": -1.242, "slab_gap_eV": 2.083, "highest_filled_state_shares": {"Si": 0.0, "O": 0.94, "Hf": 0.06, "Mo": 0.0, "Tc": 0.0}, "lowest_empty_state_shares": {"Si": 0.01, "O": 0.4, "Hf": 0.0, "Mo": 0.48, "Tc": 0.11}, "threshold_shift_V": -0.131, "largest_force_left_eV_per_angstrom": 0.779, "dopants": {"Mo": {"effective_coordination_number": 4.09, "oxygen_bond_angstrom": 1.802, "share_of_its_oxygens_on_Si": 0.25, "share_of_its_oxygens_on_Hf": 0.38}, "Tc": {"effective_coordination_number": 3.91, "oxygen_bond_angstrom": 1.703, "share_of_its_oxygens_on_Si": 0.12, "share_of_its_oxygens_on_Hf": 0.25}}, "Si_O_Si_bridges": 44, "oxygens_on_one_Si": 8, "O_O_bonds": 0}, "structure_from_the_learned_potentials": {"cell_angstrom": [10.5, 10.5, 31.0], "elements": "Si Si Si O Si O Si O O O O Si Si Si Si O O Si O Si Si O O Si O Si O O Si O O Si O Si O Si Si O Si Si Si O O O O O O O O Si O O O O Si O O O O O O O O O O O O O O O O O O Hf Hf O O O O O O O O O Hf O O O O O O O O Hf O O O Hf O Hf O O Hf O Hf Hf Hf O O O Hf O O Hf Hf O O Hf O O Hf Hf O O O Hf Hf O O Hf Hf O Hf O O O O Hf Hf O O Hf O O O O O O Mo Mo O O O O Mo O O O O O O Tc O Tc O O O Mo O O O Mo Mo O O O O", "tags": "101111000111011101011101101001101000010001110000010101001001000001010111211112112111222122212111221211221122222222112222112121111211212112121221111111111111111111111111111111111", "positions_angstrom": [[3.078, 7.047, 11.313], [4.583, 10.281, 6.072], [5.608, 5.937, 10.945], [8.974, 0.733, 9.68], [5.476, 2.276, 13.169], [8.249, 4.092, 10.03], [7.96, 3.932, 8.458], [3.571, 0.845, 5.314], [2.392, 4.998, 7.576], [2.893, 5.188, 14.66], [5.895, 6.836, 9.63], [8.413, 5.328, 11.07], [2.43, 1.911, 5.831], [3.958, 4.046, 15.067], [4.511, 3.026, 10.411], [3.063, 0.55, 9.746], [4.439, 0.126, 7.675], [1.761, 5.339, 13.541], [9.932, 1.533, 7.33], [10.249, 4.246, 13.411], [10.053, 10.445, 10.576], [4.552, 6.672, 11.894], [4.771, 2.489, 8.853], [2.334, 1.318, 10.982], [4.97, 4.542, 10.452], [3.667, 1.329, 8.477], [3.028, 6.536, 9.768], [2.744, 3.464, 5.403], [8.448, 7.494, 6.629], [10.387, 8.947, 10.029], [2.821, 0.736, 12.399], [3.612, 7.319, 6.359], [2.024, 6.363, 12.332], [7.721, 10.218, 5.89], [0.664, 5.128, 5.71], [2.115, 6.365, 8.408], [6.062, 6.389, 8.098], [7.02, 2.5, 13.565], [2.249, 4.91, 5.951], [8.604, 1.15, 8.184], [9.87, 1.815, 5.726], [2.9, 2.843, 10.741], [4.866, 0.983, 14.038], [8.97, 6.689, 10.375], [9.361, 3.34, 5.389], [0.924, 1.578, 5.262], [7.606, 2.42, 7.999], [9.434, 7.773, 7.907], [8.337, 8.736, 5.588], [9.974, 7.491, 9.385], [4.711, 6.505, 7.237], [5.317, 2.175, 11.551], [7.852, 10.403, 7.503], [9.621, 8.545, 14.234], [9.651, 4.77, 6.133], [9.295, 4.494, 7.705], [0.67, 6.455, 9.107], [6.132, 10.405, 5.545], [3.072, 6.178, 5.303], [9.316, 4.737, 12.228], [4.128, 8.732, 5.773], [7.008, 7.414, 7.323], [8.808, 6.131, 5.798], [6.715, 4.896, 8.087], [2.352, 7.602, 7.369], [10.028, 6.953, 20.326], [8.712, 0.802, 5.147], [2.928, 8.65, 11.461], [2.51, 1.845, 7.458], [0.761, 0.993, 10.8], [6.984, 5.686, 11.735], [1.272, 3.874, 12.909], [8.621, 1.724, 25.78], [3.338, 6.916, 21.618], [8.417, 10.377, 21.576], [6.111, 7.213, 16.611], [2.112, 6.732, 19.649], [8.591, 3.474, 23.825], [8.388, 0.532, 14.631], [1.808, 3.562, 19.761], [0.936, 8.71, 25.853], [2.046, 8.413, 21.635], [4.942, 6.917, 20.356], [4.055, 10.427, 20.089], [4.745, 5.212, 24.309], [8.624, 8.716, 25.789], [8.588, 10.463, 23.833], [7.369, 8.355, 18.988], [5.865, 3.465, 24.013], [3.375, 1.716, 25.791], [8.594, 6.974, 23.824], [9.821, 5.179, 22.202], [0.621, 6.968, 24.024], [3.185, 3.419, 21.663], [2.064, 5.25, 21.758], [9.798, 3.481, 20.171], [3.376, 8.707, 25.78], [7.335, 6.965, 25.406], [4.263, 1.709, 22.227], [10.001, 5.22, 24.311], [4.579, 1.362, 17.904], [7.274, 8.464, 21.628], [7.329, 3.47, 25.406], [3.342, 6.946, 23.831], [8.63, 7.04, 21.768], [3.099, 0.028, 21.819], [10.001, 8.715, 24.322], [3.335, 10.469, 23.835], [3.336, 3.456, 23.826], [3.374, 5.203, 25.786], [10.002, 1.718, 24.318], [0.934, 1.718, 25.848], [0.932, 5.218, 25.843], [7.332, 10.467, 25.414], [3.25, 2.936, 18.265], [1.368, 0.045, 20.887], [0.613, 3.468, 24.027], [2.086, 10.463, 25.423], [6.186, 8.713, 25.837], [0.614, 10.465, 24.04], [8.472, 3.553, 21.696], [5.681, 9.031, 20.349], [6.18, 5.216, 25.835], [9.38, 1.695, 22.063], [8.622, 5.224, 25.776], [0.536, 5.142, 20.408], [5.772, 4.9, 20.447], [4.662, 8.937, 18.337], [0.396, 5.349, 18.178], [2.084, 6.959, 25.416], [0.538, 8.823, 20.275], [1.695, 2.126, 21.872], [4.744, 1.717, 24.315], [9.816, 8.804, 22.134], [6.182, 1.722, 25.838], [6.758, 0.175, 20.615], [6.709, 3.216, 21.063], [4.752, 8.711, 24.313], [0.613, 1.78, 20.224], [5.86, 10.466, 24.029], [1.885, 7.311, 16.631], [2.085, 3.464, 25.414], [5.867, 6.962, 24.015], [7.562, 5.548, 21.06], [8.71, 2.137, 16.676], [3.289, 10.416, 16.421], [9.661, 10.44, 19.999], [7.751, 4.52, 15.614], [3.949, 9.704, 12.677], [1.926, 6.184, 17.887], [3.502, 2.875, 16.087], [3.865, 8.868, 14.14], [4.6, 5.076, 22.16], [8.228, 8.972, 16.415], [3.355, 10.122, 18.219], [4.547, 3.517, 13.657], [5.988, 10.128, 16.192], [10.12, 8.394, 18.22], [4.52, 8.842, 22.137], [9.593, 3.046, 14.253], [6.212, 2.292, 15.951], [9.627, 10.164, 13.82], [4.299, 3.548, 19.888], [8.516, 8.017, 17.738], [6.215, 5.019, 18.372], [5.538, 9.661, 12.092], [0.281, 5.575, 14.245], [4.995, 0.946, 16.018], [1.927, 9.222, 18.686], [5.179, 4.889, 15.776], [3.172, 4.933, 17.618], [6.534, 5.593, 16.741], [8.035, 2.763, 15.264], [8.437, 6.311, 17.298], [2.041, 1.355, 18.662], [0.615, 0.306, 14.22], [9.327, 10.257, 12.026]]}, "structure_after_r2SCAN": {"cell_angstrom": [10.5, 10.5, 31.0], "elements": "Si Si Si O Si O Si O O O O Si Si Si Si O O Si O Si Si O O Si O Si O O Si O O Si O Si O Si Si O Si Si Si O O O O O O O O Si O O O O Si O O O O O O O O O O O O O O O O O O Hf Hf O O O O O O O O O Hf O O O O O O O O Hf O O O Hf O Hf O O Hf O Hf Hf Hf O O O Hf O O Hf Hf O O Hf O O Hf Hf O O O Hf Hf O O Hf Hf O Hf O O O O Hf Hf O O Hf O O O O O O Mo Mo O O O O Mo O O O O O O Tc O Tc O O O Mo O O O Mo Mo O O O O", "tags": "101111000111011101011101101001101000010001110000010101001001000001010111211112112111222122212111221211221122222222112222112121111211212112121221111111111111111111111111111111111", "positions_angstrom": [[3.095, 7.012, 11.31], [4.583, 10.281, 6.072], [5.644, 5.934, 10.946], [8.986, 0.736, 9.681], [5.561, 2.367, 13.124], [8.253, 4.091, 10.028], [7.96, 3.932, 8.458], [3.571, 0.845, 5.314], [2.392, 4.998, 7.576], [2.954, 5.203, 14.664], [5.912, 6.841, 9.632], [8.446, 5.322, 11.07], [2.43, 1.911, 5.831], [4.088, 4.117, 15.051], [4.523, 3.035, 10.402], [3.062, 0.561, 9.755], [4.439, 0.126, 7.675], [1.811, 5.294, 13.546], [9.932, 1.533, 7.33], [10.302, 4.199, 13.381], [10.058, 10.437, 10.576], [4.573, 6.658, 11.89], [4.771, 2.489, 8.853], [2.336, 1.333, 10.992], [4.995, 4.546, 10.449], [3.667, 1.329, 8.477], [3.038, 6.517, 9.763], [2.744, 3.464, 5.403], [8.448, 7.494, 6.629], [10.411, 8.952, 10.007], [2.846, 0.736, 12.399], [3.612, 7.319, 6.359], [2.057, 6.318, 12.33], [7.721, 10.218, 5.89], [0.664, 5.128, 5.71], [2.115, 6.365, 8.408], [6.062, 6.389, 8.098], [7.091, 2.655, 13.496], [2.249, 4.91, 5.951], [8.604, 1.15, 8.184], [9.87, 1.815, 5.726], [2.916, 2.852, 10.75], [4.978, 1.072, 13.997], [8.98, 6.692, 10.372], [9.361, 3.34, 5.389], [0.924, 1.578, 5.262], [7.606, 2.42, 7.999], [9.434, 7.773, 7.907], [8.337, 8.736, 5.588], [9.978, 7.495, 9.381], [4.711, 6.505, 7.237], [5.35, 2.185, 11.523], [7.852, 10.403, 7.503], [8.803, 8.354, 14.063], [9.651, 4.77, 6.133], [9.295, 4.494, 7.705], [0.676, 6.461, 9.109], [6.132, 10.405, 5.545], [3.072, 6.178, 5.303], [9.4, 4.745, 12.192], [4.128, 8.732, 5.773], [7.008, 7.414, 7.323], [8.808, 6.131, 5.798], [6.715, 4.896, 8.087], [2.352, 7.602, 7.369], [10.374, 7.1, 20.397], [8.712, 0.802, 5.147], [2.933, 8.615, 11.47], [2.51, 1.845, 7.458], [0.764, 0.983, 10.828], [7.017, 5.682, 11.74], [1.336, 3.835, 12.903], [8.837, 1.859, 25.794], [3.602, 7.016, 21.593], [8.662, 10.516, 21.588], [6.394, 7.329, 16.283], [2.466, 6.784, 19.644], [8.806, 3.61, 23.84], [8.171, 0.541, 14.449], [2.044, 3.716, 19.694], [1.152, 8.845, 25.868], [2.32, 8.545, 21.62], [5.214, 7.054, 20.353], [4.344, 10.544, 20.091], [4.961, 5.347, 24.324], [8.84, 8.851, 25.804], [8.804, 10.598, 23.848], [7.635, 8.417, 18.961], [6.081, 3.6, 24.028], [3.591, 1.852, 25.806], [8.81, 7.109, 23.838], [10.053, 5.308, 22.218], [0.836, 7.104, 24.038], [3.436, 3.539, 21.67], [2.32, 5.371, 21.785], [10.031, 3.614, 20.181], [3.592, 8.842, 25.794], [7.55, 7.1, 25.42], [4.451, 1.821, 22.223], [10.217, 5.355, 24.325], [4.807, 1.431, 17.875], [7.534, 8.584, 21.616], [7.545, 3.605, 25.42], [3.558, 7.081, 23.846], [8.904, 7.161, 21.776], [3.388, 0.064, 21.83], [10.217, 8.85, 24.337], [3.551, 10.604, 23.849], [3.552, 3.592, 23.84], [3.59, 5.338, 25.8], [10.217, 1.853, 24.332], [1.15, 1.853, 25.862], [1.147, 5.353, 25.858], [7.548, 10.602, 25.428], [3.492, 3.038, 18.262], [1.617, 0.233, 21.005], [0.829, 3.603, 24.042], [2.302, 10.598, 25.437], [6.401, 8.848, 25.852], [0.83, 10.6, 24.054], [8.701, 3.692, 21.699], [5.973, 9.139, 20.333], [6.396, 5.351, 25.849], [9.574, 1.83, 22.078], [8.837, 5.359, 25.791], [0.8, 5.25, 20.436], [6.035, 5.042, 20.398], [4.935, 9.057, 18.307], [0.587, 5.504, 18.208], [2.3, 7.095, 25.431], [0.783, 9.009, 20.323], [1.813, 2.449, 21.87], [4.96, 1.852, 24.33], [10.051, 8.953, 22.155], [6.398, 1.858, 25.853], [7.041, 0.279, 20.554], [6.937, 3.376, 21.053], [4.968, 8.846, 24.327], [0.85, 1.934, 20.234], [6.076, 10.602, 24.043], [2.09, 7.431, 16.656], [2.301, 3.599, 25.429], [6.082, 7.097, 24.029], [7.838, 5.7, 20.984], [8.872, 2.006, 16.539], [3.438, 10.51, 16.434], [9.921, 10.581, 20.012], [7.962, 4.527, 15.671], [3.967, 9.701, 12.633], [2.147, 6.275, 17.893], [3.685, 2.919, 16.064], [3.952, 8.937, 14.132], [4.863, 5.212, 22.138], [8.56, 9.317, 16.477], [3.621, 10.232, 18.272], [4.617, 3.598, 13.612], [6.071, 10.137, 16.07], [10.381, 8.47, 18.276], [4.792, 8.953, 22.14], [9.638, 2.986, 14.18], [6.358, 2.307, 15.914], [9.285, 9.924, 13.802], [4.547, 3.699, 19.85], [8.796, 8.196, 17.691], [6.447, 5.305, 18.295], [5.543, 9.687, 12.024], [0.329, 5.514, 14.241], [5.062, 0.948, 15.941], [2.209, 9.324, 18.786], [5.335, 4.956, 15.726], [3.362, 5.002, 17.53], [6.736, 5.708, 16.596], [8.089, 2.746, 15.242], [8.681, 6.559, 17.108], [2.311, 1.454, 18.72], [0.298, -0.331, 14.431], [9.321, 10.188, 12.018]]}, "run_times": ["melt and quench of 2 cells with the learned potential PET-MAD, 64 runs (177 atoms): 2,484 to 8,202 s each on 4 vCPUs (AMD EPYC, Intel Xeon).", "r²SCAN relaxation, 128 runs (177 atoms): 149 to 1,150 s each on 16 vCPUs (AMD EPYC, Intel Xeon).", "HSE06 single point, 4 runs (177 atoms): 838 to 1,922 s each on 16 vCPUs (AMD EPYC, Intel Xeon)."]}